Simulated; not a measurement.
{"formula": "SrCa2Al2Ge2", "space_group": "Immm", "property": "Bader charges", "method": {"name": "r²SCAN, with Bader's analysis of the density", "program": "our DFT code", "known_error": "In our tests on over 100 crystals, our DFT code's and VASP's mean charges of an element differed by 0.01 e in the median, and by about 0.3 e at most, in perchlorates, where our DFT code's match a calculation with all the electrons."}, "notes": ["A Bader charge is not an oxidation state: in a salt it's usually smaller, and in an alloy it also counts how the atoms share the space.", "Our own script averages the atoms' charges, and gives any maximum of the density on a bond between two like atoms of a non-metal or metalloid to those atoms.", "Electrons between the atoms, as in an electride, count as an atom's unless the density has a maximum there."], "values": {"mean_charges_e": {"Sr": 1.31, "Ca": 1.37, "Al": 0.32, "Ge": -2.35}, "mean_basin_volumes_Å3": {"Sr": 20.4, "Ca": 15.9, "Al": 20.9, "Ge": 43.5}}, "structure": {"cell": {"a": 4.166, "b": 4.685, "c": 18.563}, "sites": [["Sr", "2a", 0, 0, 0], ["Ca", "4j", 0.5, 0, 0.1865], ["Al", "4i", 0, 0, 0.4304], ["Ge", "4j", 0.5, 0, 0.3534]], "relaxed_in": "r²SCAN", "starting_structure": "a calculated one from the Open Quantum Materials Database"}, "ground_state": {"method": "r²SCAN", "program": "our DFT code", "energy_above_hull_meV_per_atom": 0, "magnetic_order": "none"}, "run_times": {"this_property": ["Our DFT code, r²SCAN single point with Bader charges (7 atoms, 512 k-points): 37 s on 4 vCPUs (AMD EPYC)."]}}